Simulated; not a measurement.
{"formula": "CeMn2Si2", "space_group": "I4/mmm", "property": "Bader charges", "method": {"name": "r²SCAN, with Bader's analysis of the density", "program": "our DFT code", "known_error": "In our tests on over 100 crystals, our DFT code's and VASP's mean charges of an element differed by 0.01 e in the median, and by about 0.3 e at most, in perchlorates, where our DFT code's match a calculation with all the electrons."}, "notes": ["A Bader charge is not an oxidation state: in a salt it's usually smaller, and in an alloy it also counts how the atoms share the space.", "Our own script averages the atoms' charges, and gives any maximum of the density on a bond between two like atoms of a non-metal or metalloid to those atoms.", "Electrons between the atoms, as in an electride, count as an atom's unless the density has a maximum there.", "The remaining notes are on the crystal's structure and ground state.", "r²SCAN leaves the 4f electron of trivalent Ce at the Fermi level, which can make an insulator a metal. A partly filled 4f shell has several states in r²SCAN, and a calculation can end in one that is up to 0.1 eV per atom above the lowest.", "r²SCAN can give a metal moments that are too large, or that the real one lacks, and can choose the wrong order.", "r²SCAN's large moments on Mn made several metals' volumes over 5% too large in our tests."], "caution": "The crystal's structure or ground state is in some doubt; see the notes after the results.", "structure": {"cell": {"a": 4.134, "c": 10.425}, "sites": [["Ce", "2a", 0, 0, 0], ["Mn", "4d", 0, 0.5, 0.25], ["Si", "4e", 0, 0, 0.3827]], "relaxed_in": "r²SCAN", "starting_structure": "a calculated one from the Materials Project"}, "values": {"mean_charges_e": {"Ce": 1.46, "Mn": 0.33, "Si": -1.07}, "mean_basin_volumes_Å3": {"Ce": 20.3, "Mn": 13.9, "Si": 20.4}}, "ground_state": {"method": "r²SCAN", "program": "our DFT code", "energy_above_hull_meV_per_atom": 0, "magnetic_order": "ferrimagnetic", "kind_of_order_is_decided_in_this_method": false}, "notes_on_the_results": {"notes": ["The remaining notes are on the crystal's structure and ground state.", "The magnetic order is undecided, since the lowest states are too close to rank with confidence."]}, "run_times": {"this_property": ["Our DFT code, r²SCAN single point with Bader charges (5 atoms, 972 k-points, spin-polarised): 71 s on 4 vCPUs (AMD EPYC)."]}}